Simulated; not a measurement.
{"material": "amorphous Ge₃₁Se₄₆S₂₃", "nominal_atomic_percent": {"Ge": 31.0, "S": 23.0, "Se": 46.0}, "how_its_cells_were_made": "A learned potential (a NEP) cooled 6 melts of about 100 atoms (starting temperature 1200 K) at 0.7 K/ps, under 0.3 GPa, and another, PET-MAD, annealed them. VASP, in r²SCAN+rVV10 without spin, then relaxed each glass's atoms and volume at 0 K. The melts were cooled under a load, which was chosen to bring six trial glasses near their measured densities. So fast a quench leaves more disorder than a real glass has, and the composition may really crystallise or unmix.", "cell": "Number 6 of 6. One cell's values scatter about the glass's.", "atoms_in_the_cell": {"Ge": 31, "S": 23, "Se": 46}, "structure": {"method": "A learned potential's quench, last relaxed in r²SCAN+rVV10 by our DFT code.", "cubic_cell_side_angstrom": 14.948, "positions_angstrom": {"Ge": [[1.29, 1.87, 0.96], [10.14, 4.12, 2.73], [0.27, 6.91, 13.47], [7.17, 6.82, 5.77], [10.91, 11.7, 13.87], [10.06, 4.65, 10.69], [14.52, 2.06, 8.34], [5.19, 0.29, 5.55], [12.48, 6.7, 12.26], [7.44, 2.5, 0.98], [12.74, 13.27, 4.48], [8.79, 10.67, 11.27], [4.38, 11.99, 6.84], [0.57, 8.07, 7.84], [1.6, 5.59, 1.65], [5.95, 9.37, 12.99], [14.57, 0.22, 2.88], [8.5, 7.22, 12.25], [4.57, 0.67, 0.55], [3.15, 8.83, 12.37], [1.0, 4.62, 7.65], [10.48, 6.08, 5.04], [10.92, 1.82, 9.08], [10.12, 4.57, 14.3], [5.87, 9.6, 6.01], [12.69, 14.03, 7.9], [2.28, 10.56, 9.54], [1.77, 6.66, 4.87], [6.05, 3.61, 6.5], [11.57, 11.19, 1.87], [10.34, 13.66, 10.64]], "S": [[4.99, 8.65, 11.11], [0.55, 5.25, 3.6], [9.51, 0.76, 10.42], [1.56, 3.94, 0.13], [9.17, 6.58, 6.75], [6.59, 11.68, 6.58], [12.54, 12.31, 6.5], [4.14, 9.54, 14.27], [1.8, 10.5, 11.74], [3.73, 10.23, 5.66], [14.68, 6.19, 8.62], [6.46, 5.01, 4.75], [7.81, 0.6, 14.82], [13.85, 5.16, 13.09], [0.55, 8.37, 5.62], [12.93, 2.3, 9.94], [10.88, 12.6, 3.44], [2.55, 0.6, 14.57], [8.0, 5.3, 11.27], [9.69, 3.65, 8.75], [7.15, 7.72, 13.92], [12.46, 13.35, 10.02], [11.53, 3.98, 0.95]], "Se": [[5.98, 0.41, 13.6], [5.16, 2.75, 1.52], [12.94, 11.99, 0.1], [7.89, 2.02, 6.31], [12.51, 7.19, 5.44], [4.11, 11.99, 9.23], [9.55, 10.84, 0.66], [7.11, 8.65, 4.24], [4.7, 13.86, 2.17], [10.91, 3.31, 12.48], [14.93, 14.77, 7.8], [6.42, 14.52, 3.58], [13.84, 8.59, 12.46], [1.51, 3.01, 9.31], [13.97, 9.63, 8.69], [11.0, 10.21, 12.04], [1.59, 1.49, 3.27], [8.33, 8.56, 10.33], [11.23, 3.82, 4.8], [12.82, 0.69, 4.39], [7.83, 4.59, 14.84], [0.48, 7.51, 0.78], [3.3, 13.88, 5.97], [10.15, 13.75, 13.0], [8.8, 12.24, 9.52], [11.57, 6.39, 10.14], [11.01, 0.56, 7.11], [9.44, 6.38, 2.92], [6.77, 0.22, 7.32], [2.93, 5.52, 6.62], [3.33, 7.78, 3.49], [12.8, 9.41, 2.76], [2.32, 6.61, 12.35], [10.5, 6.98, 13.76], [0.45, 11.46, 8.36], [2.72, 8.39, 8.74], [14.74, 12.82, 3.29], [8.73, 2.25, 2.9], [14.07, 0.97, 0.68], [5.69, 4.59, 8.49], [14.4, 3.35, 6.36], [4.21, 2.41, 5.49], [5.87, 7.74, 7.5], [11.78, 9.33, 4.92], [7.18, 11.38, 12.87], [3.88, 5.97, 2.11]]}}, "density": {"method": "The volume that VASP's r²SCAN+rVV10 gave after the learned potential's quench.", "known_error": "It was about 4% under the measured density in 32 chalcogenide glasses and films.", "g_per_cm3": 3.29}, "thermal_conductivity": {"method": "Calculated by the harmonic theory of Allen and Feldman, in r²SCAN+rVV10 without spin, by our plane-wave PAW DFT code. That relaxed the cell's atoms again at its volume, to 0.003 eV/Å, and found its force constants by perturbation theory, at 300 eV and Γ. They were interpolated to 4×4×4 wavevectors, with the long-ranged forces of the Born charges. A mode's diffusivity sums its couplings to the others by the heat flux, and we gave that sum's delta function a Gaussian's standard deviation of 0.49 meV, which is four spacings of the lower half of the modes. The modes have Bose–Einstein statistics, and the structure is frozen at every temperature. Anharmonicity, the long free paths of sound waves, any electrons' heat and a film's interfaces are left out.", "known_error": "It usually reads low, and it failed its check on changes. For about 35 chalcogenide glasses and films at room temperature, it gave a median of about 0.75 of the measured value, and 0.6 to 1.15 for eight in ten. Most bulk selenides read about 0.7, as did Ge₂Sb₂Te₅, the best-measured film, while one laboratory's films and two Te-rich glasses mostly read high. It followed the changes among bulk Ge–Ga–Se glasses, but among like tellurides it did worse than assuming none. Other temperatures are unchecked, and many such glasses soften or crystallise below 600 K.", "at_300_k_w_per_m_k": 0.131, "along_x_y_and_z_at_300_k_w_per_m_k": [0.123, 0.154, 0.115], "by_temperature_w_per_m_k": {"100 K": 0.114, "150 K": 0.123, "200 K": 0.127, "250 K": 0.129, "300 K": 0.131, "400 K": 0.132, "500 K": 0.133, "600 K": 0.134}}, "dielectric_response": {"method": "Perturbation theory in r²SCAN+rVV10 by our DFT code, on one shifted k-point, with the ions' part from the harmonic modes at Γ. One soft mode can dominate that part in a cell.", "known_error": "These weren't checked against measurements, and defect levels in a quenched cell's gap can inflate them. In 99 chalcogenide cells the electronic constant was a median 6% above that of a method in VASP, and the static one 9%.", "electronic_dielectric_constant": 4.66, "static_dielectric_constant": 6.42, "mean_born_charges_e": {"Ge": 2.33, "S": -1.35, "Se": -0.9}}, "run_times": ["r²SCAN+rVV10 relaxation, perturbation theory with a field and Allen–Feldman sums in our DFT code (100 atoms): 937 s on 16 vCPUs (AMD EPYC)."]}